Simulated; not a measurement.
{"formula": "MgSnBr4", "space_group": "P2/m", "property": "band gap", "method": {"name": "HSE06, without phonons or spin–orbit coupling, but for the values that name the coupling", "program": "dft", "known_error": "In our tests on 31 oxides and halides of Zn, Cd, Ga, In, Ge, Sn or Sb, HSE06's gap was nearly always narrower than the measured one, by 0.55 eV on average."}, "notes": ["The change that spin–orbit coupling makes to the gap is from HSE06 made self-consistent with it.", "Coordinates of k are in the reciprocal axes of the conventional cell."], "structure": {"cell": {"a": 6.26, "b": 3.987, "c": 7.261, "beta": 92.03}, "sites": [["Mg", "1a", 0, 0, 0], ["Sn", "1f", 0, 0.5, 0.5], ["Br", "2m", 0.2607, 0, 0.3038], ["Br", "2n", 0.2387, 0.5, 0.8606]], "relaxed_in": "r²SCAN+rVV10", "starting_structure": "a calculated one from the Alexandria database"}, "values": {"band_gap_eV": 3.11, "gap_type": "indirect", "valence_top_at": "zone-boundary point k = (0, 0, 0.5)", "conduction_bottom_at": "zone-boundary point k = (0.5, 0, 0)", "least_direct_gap_eV": 3.79, "least_direct_gap_at": "zone-boundary point k = (0.5, 0, 0)", "band_gap_with_spin_orbit_eV": 3.04, "least_direct_gap_with_spin_orbit_eV": 3.69}, "ground_state": {"method": "r²SCAN+rVV10", "program": "dft", "energy_above_hull_meV_per_atom": 47, "band_gap_eV": 2.64, "band_gap_with_spin_orbit_eV": 2.58, "magnetic_order": "none"}, "run_times": {"this_property": ["HSE06 single point with band energies, 2 runs (6 atoms): 13 s (30 k-points, bands at 2 k-points) and 17 s (54 k-points, bands at 9 k-points) on 16 vCPUs (Intel Xeon).", "HSE06+SOC single point with band energies (6 atoms, 30 k-points, bands at 2 k-points): 51 s on 16 vCPUs (Intel Xeon).", "Together these used 22 vCPU-minutes."]}}